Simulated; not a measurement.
{"formula": "Hg2ZnTe3", "space_group": "Cc", "property": "point defect", "of": {"defect": "Li on Hg's site", "site": ["Hg", "4a", 0, 0.0847, 0]}, "method": {"name": "HSE06 supercell at one k-point, with the atoms held where r²SCAN+rVV10 left them after a search in PBEsol, and corrected for its size", "program": "VASP 6.6.1, with our DFT code for the band gap and the permittivities, and pydefect 0.10.1 for the correction", "known_error": "Only two deep acceptors' levels were checked, which were 0.06 and 0.13 eV deeper than measured."}, "notes": ["Only the nearest neighbours are listed, so longer bonds may be left out.", "A shallow level's depth isn't the hybrid's own, since the model takes its mass and permittivity from the study in r²SCAN.", "The remaining notes are on the crystal's structure and ground state.", "With spin–orbit coupling a gap in r²SCAN+rVV10 is usually too narrow, so it needn't be nearer the real one than the gap without."], "caution": "Some of these results are doubtful; see the notes after them.", "structure": {"cell": {"a": 7.79, "b": 13.539, "c": 7.785, "beta": 109.25}, "sites": [["Hg", "4a", 0, 0.0847, 0], ["Hg", "4a", 0.0037, 0.2551, 0.4996], ["Zn", "4a", 0.0009, 0.42, 0.9984], ["Te", "4a", 0.1163, 0.4261, 0.3588], ["Te", "4a", 0.1212, 0.2603, 0.8824], ["Te", "4a", 0.1428, 0.0846, 0.3833]], "relaxed_in": "r²SCAN+rVV10", "starting_structure": "a calculated one from the Alexandria database"}, "values": {"host_band_gap_eV": 0.66, "stable_charges": [0, -1], "transition_levels": [{"charges": "0/-1", "above_valence_band_eV": 0.01, "below_conduction_band_eV": 0.65, "kind": "shallow acceptor"}]}, "ground_state": {"method": "r²SCAN+rVV10", "program": "our DFT code", "energy_above_hull_meV_per_atom": 5, "magnetic_order": "none"}, "notes_on_the_results": {"notes": ["Charges from +1 to −1 were calculated, in a supercell of 48 atoms whose images lie 11.9 Å apart. There, at one mean-value k-point, away from Γ, VASP relaxed nine defect structures with PBEsol, and then, with r²SCAN+rVV10, the best at each charge that the defect held. A relaxation stops, often at its first step in the second functional, once it is predicted to gain under 4 meV more in the first or 8 meV in the second, and that gain is counted. One that runs out of steps may have up to 50 meV left. The size correction (after Kumagai and Oba) uses a static permittivity of 16.3 to 16.6 by axis, from our DFT code's perturbation theory with r²SCAN. That functional gives this crystal a direct gap of only 0.23 eV, so the permittivity is a rough one, from a coarse k-mesh that avoids the points of high symmetry. Of two sites it is on the one that is lowest at a charge of −1, by 0.01 eV in PBEsol. Its other charges were started only there, and on another site its levels may differ.", "VASP then ran HSE06 on two of the defect's structures and on the perfect cell, with the atoms held. Those are the states that were stable in r²SCAN or might become so, and the hybrid hasn't tested any other charge. The valence-band top is the perfect cell's highest level, moved by r²SCAN's step from its k-point to the true top, and the gap of 0.7 eV is HSE06's by our DFT code. Spin–orbit coupling is left out, and may narrow that gap by up to a few tenths of an eV.", "As the Fermi level rises through the gap, the defect's charge goes from 0 to −1. (0/−1) is shallow: no deeper state of its hole was found, and a hydrogen-like model with a calculated band mass of 0.29 free-electron masses binds it by roughly 0.014 eV. No positive state was found to be stable in the gap.", "Counting from the valence-band top, the study from r²SCAN+rVV10's energies, in the same gap, has (0/−1) shallow, about 0.014 eV from the valence-band top by a hydrogen-like model.", "At a charge of −1, it has 4 Te at 2.72 Å, where Hg had 4 Te at 2.82 Å.", "In HSE06 some of the charge is in a band at a charge of 0, so that state is left out.", "These further numbers aren't settled. A state at a charge of 0 isn't counted, since some of the charge is in a band. If it is counted, then by HSE06's own states, at 0 and −1, (0/−1) lies 0.07 eV above the valence-band top. The energy of so spread a hole depends on the cell. At its one k-point, the perfect crystal's highest filled level lies 0.12 eV below the valence-band top, and the hole gains up to 0.08 eV by exchange with itself.", "The remaining notes are on the crystal's structure and ground state.", "In r²SCAN+rVV10, a gap as narrow as this crystal's is often half the real one, or less."]}, "run_times": {"this_property": ["Our DFT code, r²SCAN single point, 2 runs (12 atoms): 32 s (3×3×3 k-mesh) and 72 s (108 k-points) on 4 vCPUs (Intel Xeon).", "Our DFT code, r²SCAN single point with band energies, 4 runs (12 atoms): from 21 s (60 k-points, bands at 4 k-points) to 75 s (4×4×4 k-mesh, bands at 94 k-points) on 4 vCPUs, summing to 2.6 min.", "Our DFT code, HSE06 single point (12 atoms, 36 k-points): 1.7 min on 16 vCPUs (AMD EPYC).", "Our DFT code, HSE06 single point with band energies (12 atoms, 36 k-points, bands at 5 k-points): 4.6 min on 16 vCPUs (Intel Xeon).", "Our DFT code, r²SCAN DFPT permittivity and Born charges with their ground state (12 atoms, 3×3×3 k-mesh): 14 min on 4 vCPUs (AMD EPYC 9R45).", "Our DFT code, r²SCAN DFPT Γ-point phonons with their ground state (12 atoms, 3×3×3 k-mesh): 3.7 min on one H100 GPU.", "pydefect, finite-size charge corrections, 9 runs: 2 to 4 s each on 4 vCPUs, summing to 25 s.", "Its runs, timed or not, include those on the perfect crystal, and the semilocal search for the defect's structures."]}}